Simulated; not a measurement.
{"formula": "TiSi2", "space_group": "Cmcm", "property": "core-level shift in X-ray photoemission", "of": {"line": "Ti 2p", "reference": "titanium, in space group 194"}, "method": {"name": "r²SCAN without spin–orbit coupling, with a core electron lifted to the Fermi level on one atom in a supercell of 54 atoms, and the valence electrons relaxed (ΔSCF). Our own script subtracts the reference crystal's result", "program": "VASP 6.6.1", "known_error": "In our tests on 43 lines of metals it missed the measured shifts by 0.3 eV on average, and Pd's and Pt's in intermetallics were about 0.6 too high."}, "notes": ["A positive shift is a higher binding energy than the reference's. The initial-state part is from the level's depth in the ground state, and the screening part is positive where the hole is screened less well than in the reference. Satellites, vibrations and surfaces are left out.", "The level's depth is from the crystal's own cell, and the screening part from two runs of the supercell with the same settings, with the hole and without. There the hole's atom is a species of its own, and the others may have softer PAW files.", "The reference was calculated at its measured structure."], "values": {"binding_energy_from_the_fermi_level_eV": 453.94, "binding_energy_shift_eV": 0.14, "initial_state_part_eV": -0.01, "screening_part_eV": 0.15, "counted_from": "the Fermi level", "reference_counted_from": "the Fermi level"}, "structure": {"cell": {"a": 3.526, "b": 13.509, "c": 3.567}, "sites": [["Ti", "4c", 0, 0.1032, 0.25], ["Si", "4c", 0, 0.4417, 0.25], ["Si", "4c", 0, 0.7503, 0.25]], "relaxed_in": "r²SCAN", "starting_structure": "a calculated one from the Materials Project"}, "ground_state": {"method": "r²SCAN", "program": "our DFT code", "energy_above_hull_meV_per_atom": 0, "magnetic_order": "none"}, "run_times": {"this_property": ["VASP, r²SCAN ground state with its core levels, 2 runs: 36 s (6 atoms, 1,050 k-points) and 37 s (2 atoms, 6,776 k-points) on 16 vCPUs (AMD EPYC).", "VASP, r²SCAN ΔSCF core-level binding energy from a ground state and a core-hole run, 2 runs: 8.3 min (36 atoms, 4×4×4 k-mesh) and 15 min (54 atoms, 32 k-points) on 16 vCPUs (AMD EPYC).", "Together these used 6.6 vCPU-hours.", "Its runs, timed or not, include those on its reference."]}}